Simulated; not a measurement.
{"formula": "PbS", "space_group": "P6_3/mmc", "property": "effective masses", "method": {"name": "r²SCAN+rVV10 without spin–orbit coupling or phonons, as the bare bands' conductivity masses, averaged over each edge's carriers at 300 K", "program": "The DFT code and BoltzTraP2 26.3.1", "known_error": "Our tests don't cover masses that fail their checks, or that are from a gap under 0.1 eV."}, "notes": ["The remaining notes are on the crystal's structure and ground state.", "Without spin–orbit coupling, the gap in r²SCAN+rVV10 of a compound of Pb, Bi or Po can be far wider than the real one, as it is in PbTe and Bi₂Te₃.", "With spin–orbit coupling a gap in r²SCAN+rVV10 is usually too narrow, so it needn't be nearer the real one than the gap without."], "structure": {"cell": {"a": 4.973, "c": 5.954}, "sites": [["Pb", "2c", "1/3", "2/3", 0.25], ["S", "2d", "1/3", "2/3", 0.75]], "relaxed_in": "r²SCAN+rVV10", "starting_structure": "a calculated one from the Alexandria database"}, "values": {"electron_mass_mₑ": null, "hole_mass_mₑ": null}, "ground_state": {"method": "r²SCAN+rVV10", "program": "dft", "energy_above_hull_meV_per_atom": 154, "magnetic_order": "none"}, "notes_on_the_results": {"notes": ["Carrier masses, by BoltzTraP2 on the DFT code's bands in r²SCAN+rVV10 without spin–orbit coupling, whose gap is 1.65 eV. They are averaged over the carriers in all of a band edge's valleys at 300 K, with one relaxation time. Below, k is in the reciprocal axes of the conventional cell. The figures in these notes are only a guide, and aren't given as values.", "Electrons, whose edge lies at a point near k = (0.18, 0.16, 0.42): 1.15 mₑ in the ab plane and 0.20 along c, with a harmonic mean of 0.44. Their density-of-states mass, with all bands and valleys, is 4.56 mₑ. At the edge's own wavevector, the next band lies 0.30 eV higher. Among the states within 0.1 eV of the edge, that vertical distance falls to zero.", "Holes, whose edge lies at H: 0.44 mₑ in the ab plane and 0.14 along c, with a harmonic mean of 0.26. Their density-of-states mass, with all bands and valleys, is 0.86 mₑ. Two bands meet at the edge, to within 5 meV.", "The interpolation failed our checks on a uniform k-mesh of 567 points, so these masses are from one of 4,046, with any finer points near the band edges.", "These masses aren't settled, since they fail our usual checks: the electrons' and holes' interpolated slopes are too far from the calculated ones.", "The remaining notes are on the crystal's structure and ground state.", "The crystal lies 154 meV per atom above another structure of this formula, a measured one (COD 9013402) in space group Fm-3m."]}, "run_times": {"this_property": ["r²SCAN+rVV10 single point with band energies, 9 runs (4 atoms, 100 k-points): from 4 s (bands at 2 k-points) to 9 s (bands at 255 k-points) on 4 vCPUs (AMD EPYC), summing to 59 s.", "r²SCAN+rVV10 single point with band energies, 16 runs (4 atoms, 100 k-points): from 5 s (bands at 320 k-points) to 17 s (bands at 2,963 k-points) on 16 vCPUs, summing to 2.6 min.", "BoltzTraP2, band interpolation and Boltzmann transport (4 atoms, 4 bands, 760 irreducible k-points): 43 s on 4 vCPUs (AMD EPYC).", "BoltzTraP2, band interpolation and Boltzmann transport, 2 runs (4 atoms, 4 bands): 4.5 min (2,020 irreducible k-points) and 28 min (4,393 irreducible k-points) on 32 vCPUs (AMD EPYC).", "Together these used 18 vCPU-hours."]}}